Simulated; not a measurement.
{"material": "α-FeSi₂ on CdS(10-10)", "family": "semiconductors under one contact", "design": {"semiconductor": "CdS", "face": "(10-10)", "contact": "alpha-FeSi2"}, "name": "α-FeSi₂ on CdS(10-10)", "semiconductor": "CdS", "semiconductor_face": "(10-10)", "contact": "alpha-FeSi2", "contact_structure": "tetragonal", "contact_space_group": "P4/mmm", "spin": "none, so any magnetic order is left out", "terminating_element": null, "segregated_element": null, "method": "Periodic cells of alternating semiconductor and contact, each with two interfaces and its own orientation of the contact, which takes the strain. The learned potential PET-MAD chose each cell's endings and arrangement. Our DFT code then relaxed all but the semiconductor's middle in r²SCAN (PAW, 480 eV). A barrier joins r²SCAN's Fermi level to the bulk's HSE06 band edges through the electrostatic potential in that middle, with spin–orbit coupling in the valence edge. It and the interface energy are means of the cell's two interfaces. The interface energy is against the bulk semiconductor and the strained contact, whose strain energy is the learned potential's, at the chemical potentials given, which are in the middle of any range that is left free, and against the pure element for any added atoms. That with no reservoir has each cell at the potentials that favour it least, of those that the two crystals allow. A relaxation has settled once its forces are under 0.12 eV/Å and the next step promises under 0.03 eV, or once they are under 0.35 eV/Å and two steps have gained under 0.03 eV.", "check_against_measurements": {"summary": "The calculated electron barriers were compared with 84 published values, for cleanly laid metals and a few silicides on 16 semiconductors, and their difference between two semiconductors under one contact was 0.42 eV off (root mean square), or 0.38 eV without two partly finished cases. Diamond, SiC, GaN and ZnO were then set aside, as their barriers had been 0.6 to 1.2 eV off in separate checks of changing the contact, and on the other eleven it was 0.30 eV off, against 0.58 eV for predicting none, with barriers that were 0.16 eV too low on average, and nearly 0.4 eV on ZnS, ZnTe and CdTe. The difference between two contacts on one III–V crystal was worse than predicting none, and so was that between two nitrides or other such compounds on Si or Ge. On Ge, counting a later comparison, six of the seven contacts that were calculated under 0.35 eV measure 0.49 to 0.60. The ordered alloys, InAs, GaSb, AlSb, AlP, BP, BAs, BeTe, CdSe, the polar faces of CdS, compound contacts on any of these but Si and Ge, hole barriers, interface energies and the effect of changing the face are unchecked.", "properties": {"electron barrier": {"bar": "missed, with an error in a change of 0.42 eV, against a bar of 0.40 and 1.50 for predicting no change, once two partly finished cases are counted", "least_change_taken_as_resolved": "0.45 eV"}}, "failed": {"a barrier's change between two contacts on one III–V crystal": "an error in a change of 0.22 eV, against a bar of 0.40 and 0.17 for predicting no change", "a barrier's change between two nitrides or other such compounds on Si or Ge": "an error in a change of 0.36 eV, against a bar of 0.40 and 0.26 for predicting no change"}}, "notes": ["with one cell, the barrier is that of the arrangement found, and another search could give a different one", "every interface is clean and at 0 K; the search lets the outer 3 to 4 Å of each crystal mix, which for a reactive metal can take up most or all of the contact, as that may be only 11 Å thick", "the search is short and can miss the lowest arrangement, and the barriers have no image lowering or band bending", "the k-mesh is shifted to leave out the zone's centre, so states at a band's very edge aren't sampled; a negative barrier means that the Fermi level lies in the band, and its size is rough", "VASP supplied the band edges' small steps from the k-mesh to the true extrema, and the spin–orbit shift"], "caution": "Some of these results are doubtful; see the notes after them.", "electron_barrier_eV": 0.25, "hole_barrier_eV": 1.91, "hse06_band_gap_eV": 2.16, "interface_energy_J_per_m2": 1.79, "interface_energy_with_no_reservoir_J_per_m2": 2.23, "values_are": "means over the cells", "cells_without_a_result": 0, "barrier_standard_error_eV": 0.33, "barrier_standard_error_is": "from the difference between a cell's two interfaces", "chemical_potentials_against_the_elements_eV": {"Cd": -0.81, "S": -0.81, "Fe": -0.32, "Si": -0.16}, "cells": [{"contact_face": "(001)", "contact_strains_percent": [1.6, -3.4], "area_angstrom2": 113.1, "formula": "Cd52Fe49S56Si80", "electron_barrier_eV": 0.25, "hole_barrier_eV": 1.91, "interface_energy_J_per_m2": 1.79, "rough_electron_barriers_at_the_semiconductors_upper_and_lower_faces_from_the_field_in_its_middle_eV": [0.58, -0.08], "k_mesh": [4, 4, 1], "largest_force_eV_per_angstrom": 0.057, "relaxation_settled": true, "thickest_mixed_layer_angstrom": 0.0, "contact_atoms": 129, "contact_atoms_over_3.6_angstrom_from_the_semiconductors": 83, "structure_from_the_learned_potential": {"lattice_angstrom": [[8.341, 6.778, 0.0], [-8.341, 6.778, 0.0], [-0.274, 0.986, 37.231]], "species": ["Si", "Si", "Si", "Si", "Si", "Si", "Si", "Si", "Si", "Si", "Si", "Si", "Si", "Si", "Si", "Si", "Fe", "Fe", "Fe", "Fe", "Fe", "Fe", "Fe", "Fe", "Fe", "Fe", "Fe", "Fe", "Fe", "Fe", "Fe", "Fe", "S", "S", "S", "S", "S", "S", "S", "S", "Cd", "Cd", "Cd", "Cd", "Cd", "Cd", "Cd", "Cd", "S", "S", "S", "S", "Cd", "S", "Cd", "S", "Cd", "S", "Cd", "S", "Cd", "S", "Cd", "S", "Cd", "S", "Cd", "S", "Cd", "S", "Cd", "S", "Cd", "S", "Cd", "S", "Cd", "S", "Cd", "S", "Cd", "S", "Cd", "S", "Cd", "S", "Cd", "S", "Cd", "S", "Cd", "S", "Cd", "S", "Cd", "S", "Cd", "S", "Cd", "S", "Cd", "S", "Cd", "S", "Cd", "S", "Cd", "S", "Cd", "S", "Cd", "S", "Cd", "S", "Cd", "S", "Cd", "Cd", "Cd", "Cd", "S", "S", "S", "S", "S", "S", "S", "Cd", "S", "Cd", "Cd", "Cd", "Cd", "Cd", "Cd", "Cd", "S", "S", "S", "S", "Fe", "Si", "Si", "Si", "Si", "Si", "Si", "Si", "Si", "Si", "Si", "Si", "Si", "Si", "Si", "Si", "Si", "Fe", "Fe", "Fe", "Fe", "Fe", "Fe", "Fe", "Fe", "Fe", "Fe", "Fe", "Fe", "Fe", "Fe", "Fe", "Fe", "Si", "Si", "Si", "Si", "Si", "Si", "Si", "Si", "Si", "Si", "Si", "Si", "Si", "Si", "Si", "Si", "Si", "Si", "Si", "Si", "Si", "Si", "Si", "Si", "Si", "Si", "Si", "Si", "Si", "Si", "Si", "Si", "Fe", "Fe", "Fe", "Fe", "Fe", "Fe", "Fe", "Fe", "Fe", "Fe", "Fe", "Fe", "Fe", "Fe", "Fe", "Fe", "Si", "Si", "Si", "Si", "Si", "Si", "Si", "Si", "Si", "Si", "Si", "Si", "Si", "Si", "Si", "Si"], "cartesian_positions_angstrom": [[4.199, 5.3, -13.315], [0.581, 4.914, -13.312], [-1.441, 6.556, -13.291], [-5.192, 6.196, -13.265], [-0.463, 12.539, -13.274], [1.041, 1.049, -13.256], [5.72, 7.383, -13.254], [-2.041, 10.37, -13.239], [3.678, 9.185, -13.234], [0.071, 8.714, -13.236], [2.656, 3.157, -13.227], [-3.097, 4.493, -13.214], [-1.017, 2.789, -13.224], [2.162, 6.956, -13.229], [1.604, 10.833, -13.207], [-3.599, 8.266, -13.18], [-2.843, 2.516, -12.057], [1.89, 8.859, -12.044], [-1.711, 8.42, -12.03], [6.017, 5.508, -12.01], [-1.184, 4.726, -11.986], [2.395, 5.056, -11.995], [0.802, 2.956, -11.975], [-0.228, 10.684, -11.972], [-3.871, 10.224, -11.969], [-4.947, 4.38, -11.946], [-3.302, 6.38, -11.919], [-5.5, 8.007, -11.88], [-7.069, 6.085, -11.748], [-0.842, 0.795, -11.75], [0.386, 6.688, -11.645], [3.957, 7.131, -11.635], [0.578, 4.693, -10.626], [4.254, 5.208, -10.618], [-0.57, 12.344, -10.578], [-5.046, 6.139, -10.557], [0.978, 1.293, -10.542], [-1.622, 6.894, -10.496], [5.682, 8.009, -10.347], [2.054, 7.564, -10.338], [-2.97, 4.023, -9.992], [1.664, 10.347, -9.982], [-1.969, 9.855, -9.951], [3.088, 2.875, -9.802], [6.255, 6.785, -8.007], [-6.238, 6.724, -7.848], [-2.016, 6.761, -7.854], [2.126, 6.648, -7.883], [2.149, 4.09, -7.786], [-2.074, 10.978, -7.743], [-2.137, 4.231, -7.676], [2.054, 10.977, -7.652], [0.022, 3.33, -6.608], [-0.016, 0.783, -6.713], [-4.184, 3.271, -6.534], [4.185, 7.522, -6.681], [4.214, 3.355, -6.525], [-4.132, 7.583, -6.71], [-0.038, 10.097, -6.536], [0.064, 7.556, -6.676], [4.17, 6.781, -4.214], [4.17, 4.226, -4.214], [0.0, 6.781, -4.214], [0.0, 4.226, -4.214], [0.0, 0.003, -4.214], [0.0, 11.004, -4.214], [-4.17, 6.781, -4.214], [-4.17, 4.226, -4.214], [2.085, 3.392, -3.01], [-6.256, 7.615, -3.01], [-2.085, 3.392, -3.01], [6.256, 7.615, -3.01], [-2.085, 10.169, -3.01], [-2.085, 7.615, -3.01], [2.085, 10.169, -3.01], [2.085, 7.615, -3.01], [6.256, 6.781, -0.602], [-2.085, 11.004, -0.602], [2.085, 6.781, -0.602], [2.085, 4.226, -0.602], [-6.256, 6.781, -0.602], [2.085, 11.004, -0.602], [-2.085, 6.781, -0.602], [-2.085, 4.226, -0.602], [4.17, 3.392, 0.602], [-4.17, 7.615, 0.602], [0.0, 3.392, 0.602], [0.0, 0.837, 0.602], [0.0, 10.169, 0.602], [0.0, 7.615, 0.602], [-4.17, 3.392, 0.602], [4.17, 7.615, 0.602], [0.0, 0.003, 3.01], [0.0, 11.004, 3.01], [4.17, 6.781, 3.01], [4.17, 4.226, 3.01], [-4.17, 6.781, 3.01], [-4.17, 4.226, 3.01], [0.0, 6.781, 3.01], [0.0, 4.226, 3.01], [-2.085, 10.169, 4.214], [-2.085, 7.615, 4.214], [2.085, 3.392, 4.214], [-6.256, 7.615, 4.214], [2.085, 10.169, 4.214], [2.085, 7.615, 4.214], [-2.085, 3.392, 4.214], [6.256, 7.615, 4.214], [-6.372, 6.846, 6.684], [2.121, 11.057, 6.555], [6.303, 6.902, 6.709], [-2.069, 11.106, 6.568], [-2.048, 6.773, 6.598], [-2.075, 4.222, 6.574], [2.093, 6.838, 6.637], [2.076, 4.274, 6.584], [4.169, 10.014, 7.623], [0.004, 3.283, 7.658], [4.192, 3.479, 7.652], [0.02, 10.2, 7.652], [-4.152, 7.734, 7.707], [-0.007, 7.662, 7.865], [4.141, 7.509, 8.018], [-0.015, 0.814, 8.147], [-4.095, 4.421, 9.836], [0.118, 11.268, 9.942], [0.083, 4.288, 9.984], [-3.896, 6.892, 10.027], [4.205, 4.165, 10.228], [0.16, 6.755, 10.268], [3.987, 6.706, 10.562], [8.107, 6.826, 10.952], [-2.102, 4.072, 11.285], [2.229, 10.791, 11.292], [1.883, 3.193, 11.32], [-1.691, 10.31, 11.31], [-1.914, 7.706, 11.462], [1.944, 8.057, 11.475], [5.76, 8.277, 11.503], [-5.847, 7.379, 11.521], [4.202, 4.36, 12.477], [7.684, 6.667, 13.607], [-3.341, 5.37, 13.612], [0.31, 5.804, 13.626], [1.84, 7.972, 13.654], [5.567, 8.373, 13.656], [-1.801, 7.563, 13.664], [3.417, 10.18, 13.662], [-0.267, 9.765, 13.667], [-5.515, 7.188, 13.674], [0.78, 2.171, 13.686], [3.966, 6.217, 13.687], [1.346, 11.741, 13.691], [-1.252, 3.815, 13.726], [-3.904, 9.339, 13.747], [-2.312, 11.395, 13.748], [2.372, 4.198, 13.771], [3.694, 8.189, 14.974], [-3.64, 7.369, 14.982], [0.023, 7.786, 15.033], [-1.015, 1.856, 15.106], [-7.266, 6.941, 15.136], [5.796, 6.533, 15.136], [-1.551, 5.687, 15.151], [-5.183, 5.258, 15.152], [-3.097, 3.528, 15.16], [2.111, 6.114, 15.16], [1.601, 9.879, 15.16], [-0.49, 11.598, 15.169], [4.204, 4.407, 15.196], [2.62, 2.269, 15.209], [-2.053, 9.457, 15.21], [0.551, 3.992, 15.216], [-3.362, 5.464, 16.484], [3.419, 10.112, 16.484], [1.867, 7.999, 16.483], [3.956, 6.324, 16.489], [-1.808, 7.571, 16.494], [0.279, 5.916, 16.494], [5.492, 8.423, 16.496], [1.342, 11.811, 16.502], [-0.217, 9.678, 16.502], [7.602, 6.74, 16.507], [-1.286, 3.767, 16.511], [-5.425, 7.148, 16.511], [-3.885, 9.262, 16.517], [0.792, 2.062, 16.518], [-2.306, 11.386, 16.529], [2.382, 4.198, 16.54], [0.287, 5.88, 18.836], [1.863, 7.996, 18.83], [3.424, 10.112, 18.84], [-3.362, 5.453, 18.84], [2.38, 4.181, 18.862], [3.946, 6.302, 18.836], [5.504, 8.42, 18.841], [-1.28, 3.756, 18.853], [-3.872, 9.257, 18.856], [-2.311, 11.38, 18.86], [7.592, 6.722, 18.846], [0.813, 2.06, 18.852], [-1.797, 7.568, 18.841], [-0.222, 9.684, 18.847], [1.34, 11.802, 18.847], [-5.434, 7.143, 18.849], [2.116, 6.088, 20.224], [3.68, 8.205, 20.219], [-3.101, 3.546, 20.257], [-1.538, 5.664, 20.226], [4.204, 4.386, 20.244], [5.766, 6.512, 20.234], [-1.015, 1.851, 20.237], [0.549, 3.965, 20.243], [-2.048, 9.473, 20.251], [-0.484, 11.595, 20.236], [-7.267, 6.936, 20.235], [2.641, 2.273, 20.244], [0.038, 7.781, 20.218], [1.601, 9.897, 20.245], [-5.182, 5.245, 20.234], [-3.618, 7.359, 20.242], [0.293, 5.881, 21.597], [1.861, 7.992, 21.638], [3.415, 10.121, 21.644], [-3.361, 5.467, 21.653], [2.379, 4.174, 21.642], [3.936, 6.302, 21.597], [5.497, 8.418, 21.632], [-1.274, 3.76, 21.648], [-3.878, 9.264, 21.668], [-2.309, 11.385, 21.642], [7.593, 6.732, 21.618], [0.808, 2.062, 21.626], [-1.778, 7.571, 21.613], [-0.215, 9.69, 21.64], [1.334, 11.821, 21.651], [-5.449, 7.157, 21.626]]}, "structure_relaxed_in_r2scan": {"lattice_angstrom": [[8.341, 6.778, 0.0], [-8.341, 6.778, 0.0], [-0.273, 0.979, 37.33]], "species": ["Si", "Si", "Si", "Si", "Si", "Si", "Si", "Si", "Si", "Si", "Si", "Si", "Si", "Si", "Si", "Si", "Fe", "Fe", "Fe", "Fe", "Fe", "Fe", "Fe", "Fe", "Fe", "Fe", "Fe", "Fe", "Fe", "Fe", "Fe", "Fe", "S", "S", "S", "S", "S", "S", "S", "S", "Cd", "Cd", "Cd", "Cd", "Cd", "Cd", "Cd", "Cd", "S", "S", "S", "S", "Cd", "S", "Cd", "S", "Cd", "S", "Cd", "S", "Cd", "S", "Cd", "S", "Cd", "S", "Cd", "S", "Cd", "S", "Cd", "S", "Cd", "S", "Cd", "S", "Cd", "S", "Cd", "S", "Cd", "S", "Cd", "S", "Cd", "S", "Cd", "S", "Cd", "S", "Cd", "S", "Cd", "S", "Cd", "S", "Cd", "S", "Cd", "S", "Cd", "S", "Cd", "S", "Cd", "S", "Cd", "S", "Cd", "S", "Cd", "S", "Cd", "S", "Cd", "S", "Cd", "Cd", "Cd", "Cd", "S", "S", "S", "S", "S", "S", "S", "Cd", "S", "Cd", "Cd", "Cd", "Cd", "Cd", "Cd", "Cd", "S", "S", "S", "S", "Fe", "Si", "Si", "Si", "Si", "Si", "Si", "Si", "Si", "Si", "Si", "Si", "Si", "Si", "Si", "Si", "Si", "Fe", "Fe", "Fe", "Fe", "Fe", "Fe", "Fe", "Fe", "Fe", "Fe", "Fe", "Fe", "Fe", "Fe", "Fe", "Fe", "Si", "Si", "Si", "Si", "Si", "Si", "Si", "Si", "Si", "Si", "Si", "Si", "Si", "Si", "Si", "Si", "Si", "Si", "Si", "Si", "Si", "Si", "Si", "Si", "Si", "Si", "Si", "Si", "Si", "Si", "Si", "Si", "Fe", "Fe", "Fe", "Fe", "Fe", "Fe", "Fe", "Fe", "Fe", "Fe", "Fe", "Fe", "Fe", "Fe", "Fe", "Fe", "Si", "Si", "Si", "Si", "Si", "Si", "Si", "Si", "Si", "Si", "Si", "Si", "Si", "Si", "Si", "Si"], "cartesian_positions_angstrom": [[4.197, 5.309, -13.342], [0.566, 4.918, -13.354], [-1.44, 6.605, -13.314], [-5.201, 6.212, -13.304], [-0.469, 12.549, -13.312], [1.048, 1.071, -13.3], [5.723, 7.418, -13.292], [-2.044, 10.418, -13.266], [3.664, 9.202, -13.263], [0.064, 8.746, -13.266], [2.659, 3.195, -13.255], [-3.102, 4.503, -13.248], [-1.031, 2.82, -13.263], [2.147, 6.988, -13.272], [1.602, 10.838, -13.249], [-3.594, 8.267, -13.214], [-2.851, 2.538, -12.076], [1.878, 8.87, -12.061], [-1.722, 8.465, -12.042], [6.008, 5.542, -12.021], [-1.196, 4.757, -12.018], [2.378, 5.095, -12.022], [0.805, 2.978, -12.031], [-0.22, 10.713, -11.991], [-3.87, 10.224, -11.982], [-4.957, 4.409, -11.98], [-3.301, 6.381, -11.929], [-5.49, 8.022, -11.909], [-7.074, 6.138, -11.735], [-0.822, 0.791, -11.809], [0.372, 6.688, -11.703], [3.958, 7.123, -11.723], [0.57, 4.707, -10.644], [4.242, 5.213, -10.648], [-0.563, 12.347, -10.564], [-5.042, 6.151, -10.558], [0.97, 1.32, -10.544], [-1.634, 6.934, -10.51], [5.691, 8.013, -10.387], [2.05, 7.59, -10.347], [-2.953, 4.016, -10.009], [1.668, 10.343, -9.993], [-1.956, 9.898, -9.95], [3.143, 2.833, -9.769], [6.281, 6.758, -8.036], [-6.259, 6.767, -7.961], [-2.015, 6.782, -7.843], [2.165, 6.643, -7.908], [2.164, 4.085, -7.76], [-2.08, 10.963, -7.686], [-2.136, 4.249, -7.672], [2.055, 11.006, -7.648], [0.022, 3.319, -6.629], [-0.009, 0.778, -6.701], [-4.19, 3.28, -6.553], [4.213, 7.53, -6.676], [4.208, 3.32, -6.514], [-4.154, 7.564, -6.704], [-0.015, 10.084, -6.543], [0.091, 7.547, -6.67], [4.17, 6.781, -4.214], [4.17, 4.226, -4.214], [0.0, 6.781, -4.214], [0.0, 4.226, -4.214], [0.0, 0.003, -4.214], [0.0, 11.004, -4.214], [-4.17, 6.781, -4.214], [-4.17, 4.226, -4.214], [2.085, 3.392, -3.01], [-6.256, 7.615, -3.01], [-2.085, 3.392, -3.01], [6.256, 7.615, -3.01], [-2.085, 10.169, -3.01], [-2.085, 7.615, -3.01], [2.085, 10.169, -3.01], [2.085, 7.615, -3.01], [6.256, 6.781, -0.602], [-2.085, 11.004, -0.602], [2.085, 6.781, -0.602], [2.085, 4.226, -0.602], [-6.256, 6.781, -0.602], [2.085, 11.004, -0.602], [-2.085, 6.781, -0.602], [-2.085, 4.226, -0.602], [4.17, 3.392, 0.602], [-4.17, 7.615, 0.602], [0.0, 3.392, 0.602], [0.0, 0.837, 0.602], [0.0, 10.169, 0.602], [0.0, 7.615, 0.602], [-4.17, 3.392, 0.602], [4.17, 7.615, 0.602], [0.0, 0.003, 3.01], [0.0, 11.004, 3.01], [4.17, 6.781, 3.01], [4.17, 4.226, 3.01], [-4.17, 6.781, 3.01], [-4.17, 4.226, 3.01], [0.0, 6.781, 3.01], [0.0, 4.226, 3.01], [-2.085, 10.169, 4.214], [-2.085, 7.615, 4.214], [2.085, 3.392, 4.214], [-6.256, 7.615, 4.214], [2.085, 10.169, 4.214], [2.085, 7.615, 4.214], [-2.085, 3.392, 4.214], [6.256, 7.615, 4.214], [-6.368, 6.813, 6.685], [2.114, 11.031, 6.558], [6.286, 6.884, 6.726], [-2.07, 11.096, 6.556], [-2.027, 6.775, 6.615], [-2.083, 4.231, 6.56], [2.1, 6.849, 6.664], [2.088, 4.293, 6.557], [4.176, 10.007, 7.652], [0.011, 3.273, 7.6], [4.186, 3.482, 7.673], [0.006, 10.17, 7.667], [-4.153, 7.732, 7.667], [-0.002, 7.64, 7.912], [4.145, 7.513, 8.034], [-0.009, 0.82, 8.086], [-4.077, 4.449, 9.836], [0.071, 11.316, 9.912], [0.139, 4.264, 9.915], [-3.893, 6.932, 10.006], [4.205, 4.172, 10.18], [0.188, 6.72, 10.362], [3.973, 6.666, 10.686], [8.085, 6.842, 11.036], [-2.039, 4.112, 11.271], [2.207, 10.866, 11.29], [1.923, 3.21, 11.323], [-1.733, 10.338, 11.312], [-1.92, 7.704, 11.486], [1.944, 8.13, 11.499], [5.736, 8.326, 11.53], [-5.827, 7.361, 11.555], [4.2, 4.353, 12.515], [7.675, 6.672, 13.677], [-3.362, 5.378, 13.631], [0.285, 5.82, 13.586], [1.841, 7.998, 13.698], [5.548, 8.41, 13.7], [-1.81, 7.563, 13.714], [3.429, 10.197, 13.678], [-0.242, 9.77, 13.67], [-5.506, 7.16, 13.726], [0.763, 2.164, 13.7], [3.961, 6.241, 13.686], [1.333, 11.761, 13.696], [-1.249, 3.822, 13.732], [-3.91, 9.315, 13.742], [-2.292, 11.412, 13.756], [2.344, 4.195, 13.777], [3.696, 8.196, 15.022], [-3.647, 7.388, 15.046], [0.023, 7.795, 15.069], [-1.013, 1.864, 15.15], [-7.271, 6.952, 15.184], [5.792, 6.539, 15.169], [-1.557, 5.702, 15.18], [-5.187, 5.275, 15.199], [-3.099, 3.535, 15.194], [2.1, 6.117, 15.167], [1.608, 9.888, 15.187], [-0.484, 11.598, 15.222], [4.202, 4.411, 15.213], [2.613, 2.276, 15.227], [-2.051, 9.471, 15.213], [0.538, 4.004, 15.254], [-3.367, 5.474, 16.521], [3.423, 10.111, 16.522], [1.865, 8.001, 16.509], [3.942, 6.329, 16.505], [-1.812, 7.582, 16.523], [0.274, 5.921, 16.52], [5.49, 8.42, 16.528], [1.34, 11.822, 16.546], [-0.218, 9.679, 16.53], [7.592, 6.739, 16.542], [-1.291, 3.764, 16.548], [-5.433, 7.162, 16.55], [-3.884, 9.267, 16.535], [0.791, 2.075, 16.549], [-2.319, 11.392, 16.549], [2.384, 4.201, 16.556], [0.286, 5.89, 18.872], [1.856, 8.008, 18.869], [3.421, 10.124, 18.885], [-3.366, 5.462, 18.884], [2.378, 4.194, 18.895], [3.938, 6.308, 18.87], [5.5, 8.429, 18.881], [-1.286, 3.766, 18.894], [-3.875, 9.272, 18.893], [-2.319, 11.39, 18.894], [7.584, 6.729, 18.886], [0.812, 2.075, 18.892], [-1.803, 7.583, 18.88], [-0.23, 9.695, 18.886], [1.337, 11.812, 18.892], [-5.44, 7.157, 18.893], [2.112, 6.1, 20.266], [3.677, 8.212, 20.259], [-3.103, 3.553, 20.305], [-1.541, 5.679, 20.263], [4.198, 4.401, 20.286], [5.758, 6.523, 20.278], [-1.018, 1.857, 20.278], [0.546, 3.977, 20.278], [-2.052, 9.485, 20.298], [-0.491, 11.608, 20.276], [-7.273, 6.949, 20.277], [2.639, 2.283, 20.288], [0.034, 7.79, 20.261], [1.598, 9.904, 20.284], [-5.186, 5.258, 20.282], [-3.62, 7.371, 20.292], [0.287, 5.89, 21.654], [1.857, 7.997, 21.691], [3.408, 10.124, 21.706], [-3.363, 5.471, 21.712], [2.375, 4.181, 21.705], [3.93, 6.312, 21.66], [5.494, 8.422, 21.688], [-1.276, 3.768, 21.705], [-3.877, 9.269, 21.729], [-2.314, 11.39, 21.705], [7.588, 6.736, 21.678], [0.806, 2.07, 21.683], [-1.78, 7.578, 21.677], [-0.22, 9.701, 21.702], [1.33, 11.818, 21.711], [-5.452, 7.159, 21.685]]}}], "notes_on_the_results": {"notes": ["at electron barriers under 0.18 eV the Fermi level is inside r²SCAN's own conduction band, whose electrons may hold the barrier up", "the search could add or remove atoms at the chemical potentials given, as if from a reservoir, and the interface energy includes what that gained; had the two crystals been their only source, with pure elements left over, the same cells would give 2.23 J/m², or less if those elements reacted in turn", "the calculated gap is 0.2 to 0.4 eV narrower than the measured one"]}, "run_times": ["structure search with the learned potential PET-MAD, 3 runs (117 to 237 atoms): 542 to 1,983 s each on 16 vCPUs (AMD EPYC, Intel Xeon).", "r²SCAN relaxation in our DFT code (237 atoms): 778 s on 16 vCPUs (AMD EPYC).", "r²SCAN single point in our DFT code (237 atoms): 2,211 s on 60 vCPUs (Intel Xeon)."]}